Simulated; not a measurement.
{"material": "amorphous SiO₂/largely crystalline HfO₂ with an oxide layer of W, at 10.9×10¹⁴ cations/cm²", "family": "thinner and thicker dipole layers between amorphous silica and largely crystalline hafnia", "design": {"dopant": "W", "codopant": null, "share": 50, "cations": 12}, "added_cations_1e14_per_cm2": {"W": 10.88}, "method": "Learned potentials made this structure. NEP89 quenched the two films, and PET-MAD relaxed them, and then, with every mass set to 25 u, melted the middle of the stack at 5000 K, held it at 3200 K for 4.5 ps, cooled it to 1400 K in 9 ps and then to 100 K, and relaxed it. r²SCAN at 500 eV (PAW, Γ point, dipole correction) then relaxed it for up to 12 steps, towards 0.12 eV/Å. Atoms tagged 0 stayed where the potentials put them, and those tagged 2 moved as one body. The undoped stacks' and crystalline oxides' values were calculated beforehand in the DFT code, with the same PAW files. A threshold shift is the vacuum step of a blank, which is the same stack with a layer of HfO₂, less this stack's. Each film's order is measured by the strongest Bragg peak of its outermost 12 cations, which is 1 in a perfect crystal. With only that many atoms, even a glass has a sizeable peak by chance. They are mostly atoms that are held during the melt, so either film can be less ordered nearer the layer. A cell counts only if a chain of bonds to oxygen joins the silica to the hafnia. By our own rule, a bond is within 1.25 times the sum of two covalent radii, or 3.1 Å for Ag, Cd, Hg, Tl, Pb, Bi and Po. This test wasn't applied to the blank's cells, or to those of the check against measurements. The blank's layer has as many cations as this one. What HSE06 adds to the blank is taken from a blank with eight.", "check_against_measurements": "At this dose the method failed its check. With La, Al and Y, mean shifts from the blank were 0.37 V off, where predicting no shift gives 0.29, though the three came out in the measured order. From the stack with no layer, which wasn't the check's zero, they were 0.20 V off. The measured values were interpolated or scaled from other doses, and the other elements and quantities are unchecked at this one. No measured shift was compared for W.", "limits": "There is no silicon channel, gate metal or fixed charge, and the layer was put at the interface by hand. The potentials have no explicit long-range electrostatics. PET-MAD's energies favour large dipoles more than r²SCAN's do, so it probably exaggerates differences between layers. The slab's free faces can set its gap. The melt's height is fixed by an assumed volume for each oxide, which the added thickness mostly repeats.", "zero_of_the_shifts": "The blank only adds HfO₂ to HfO₂, which should shift nothing, yet its vacuum step lies 0.41 ± 0.05 V from that of the stack with no layer, for an unknown cause. So the zero of these shifts is unsure by about that much, and those from the blank were mostly more negative than the measured ones. This layer's mean shift is negative from the blank and positive from the stack with no layer, so the calculation doesn't show which way it moves a threshold.", "threshold_shift_of_all_cells_V": {"mean": -0.392, "standard_error": 0.086, "cells": 108, "mean_from_the_stack_with_no_layer": 0.01}, "r2SCAN": {"vacuum_step_hafnia_less_silica_eV": -0.556, "slab_gap_eV": 2.028, "highest_filled_state_shares": {"O": 0.96, "Si": 0.0, "Hf": 0.04, "W": 0.0}, "lowest_empty_state_shares": {"O": 0.38, "Si": 0.01, "Hf": 0.01, "W": 0.61}, "threshold_shift_V": -0.492, "largest_force_left_eV_per_angstrom": 0.106, "dopants": {"W": {"effective_coordination_number": 4.43, "oxygen_bond_angstrom": 1.828, "share_of_its_oxygens_on_Si": 0.09, "share_of_its_oxygens_on_Hf": 0.37}}, "strongest_Bragg_peak_of_the_outermost": {"Hf": 1.0, "Si": 0.77}, "fewest_bonds_to_cut_to_part_the_films": 4, "Si_O_Si_bridges": 46, "oxygens_on_one_Si": 4, "O_O_bonds": 0}, "structure_from_the_learned_potentials": {"cell_angstrom": [10.5, 10.5, 33.0], "elements": "O O Si O O Si O O O O Si Si O Si O O Si Si Si O Si O O O Si Si O O O O Si Si O O O O Si O O O O O Si O Si Si O Si O O O O Si O O O O O O O O Si O Si Si Si O O Si O O O O O Hf O O O O O O Hf Hf Hf Hf O Hf Hf O O O O O O O Hf O Hf O O O O O O Hf O Hf Hf O O Hf O Hf O O O O O Hf Hf Hf O O Hf O O O Hf O O O Hf Hf O O Hf O O O O Hf Hf O O W O O O O O W O O W W O W W O O O O O O O O O O O O O O O W W O W O O O O O O O W W O O O O O W", "tags": "100111001101111001110010100101000110100000010100001100010110011111110101211221212111122111112222212112211222112221221111111122221112212212112222111111111111111111111111111111111111111111111111", "positions_angstrom": [[8.641, 4.262, 12.102], [4.109, 6.675, 7.511], [1.584, 4.051, 8.034], [0.125, 7.82, 13.008], [6.714, 5.916, 11.406], [1.614, 4.112, 11.187], [2.352, 7.379, 5.758], [8.678, 5.124, 7.651], [3.647, 2.038, 10.033], [8.774, 3.441, 9.719], [1.629, 8.667, 6.478], [8.198, 5.815, 12.025], [5.977, 9.954, 19.466], [1.65, 8.852, 9.653], [6.661, 0.052, 12.202], [1.655, 8.47, 8.104], [7.398, 9.168, 8.567], [4.027, 8.034, 13.959], [8.049, 0.042, 11.406], [2.892, 3.512, 11.99], [3.836, 0.393, 6.336], [2.869, 3.189, 7.566], [5.12, 6.838, 14.288], [0.127, 3.354, 7.87], [2.842, 6.67, 11.493], [7.943, 5.652, 6.287], [7.91, 9.407, 5.467], [0.218, 8.735, 10.365], [6.96, 10.434, 7.647], [2.622, 7.846, 10.429], [5.672, 6.67, 7.93], [6.789, 10.482, 6.026], [5.194, 10.15, 5.786], [2.18, 10.374, 9.738], [4.574, 9.375, 13.209], [5.534, 3.272, 6.692], [9.854, 8.205, 11.607], [0.074, 8.82, 5.99], [6.182, 8.06, 8.626], [6.534, 6.389, 6.599], [7.602, 4.289, 5.415], [2.514, 9.981, 6.084], [3.943, 3.288, 6.336], [4.641, 10.19, 10.54], [9.007, 8.393, 6.193], [5.068, 10.488, 12.106], [3.984, 0.674, 7.941], [2.973, 6.073, 6.505], [8.116, 2.613, 7.318], [3.692, 1.853, 5.582], [0.334, 3.163, 11.446], [1.828, 4.258, 9.606], [9.042, 3.619, 8.165], [3.614, 4.779, 5.682], [7.008, 1.477, 5.382], [4.17, 5.937, 10.937], [8.846, 6.849, 5.64], [1.564, 5.671, 11.664], [0.911, 1.788, 17.612], [8.65, 8.45, 7.791], [5.913, 5.393, 8.899], [3.644, 0.526, 9.516], [8.706, 1.532, 11.455], [9.232, 3.049, 11.214], [4.155, 2.694, 11.411], [5.559, 5.217, 10.521], [8.987, 9.46, 12.133], [5.399, 3.666, 11.0], [7.038, 2.917, 6.152], [7.805, 9.87, 9.946], [1.665, 5.462, 7.256], [4.524, 1.491, 12.442], [0.424, 6.01, 27.612], [6.594, 5.768, 16.589], [8.907, 4.311, 23.001], [8.064, 7.752, 25.603], [5.343, 0.756, 25.798], [9.511, 2.508, 24.074], [8.108, 2.5, 27.558], [1.547, 8.929, 22.769], [0.418, 2.51, 27.617], [1.199, 10.317, 21.313], [10.235, 7.698, 22.878], [7.063, 6.957, 23.765], [4.985, 3.173, 19.728], [0.416, 9.513, 27.618], [6.816, 4.251, 27.185], [3.218, 7.835, 23.399], [7.892, 0.949, 18.694], [2.521, 0.928, 22.563], [9.996, 5.788, 21.826], [5.998, 0.186, 16.78], [8.064, 4.249, 25.6], [8.108, 9.496, 27.564], [5.343, 4.256, 25.795], [1.566, 7.762, 27.189], [0.093, 0.758, 25.801], [1.252, 2.224, 23.401], [2.814, 7.767, 25.602], [0.255, 3.564, 22.328], [7.82, 5.91, 19.107], [8.064, 0.748, 25.605], [5.343, 7.759, 25.797], [9.396, 9.468, 23.92], [1.448, 5.14, 21.944], [0.091, 7.761, 25.802], [4.228, 2.507, 26.084], [6.814, 7.752, 27.188], [8.89, 3.154, 16.304], [4.481, 9.375, 21.354], [1.564, 0.761, 27.192], [8.113, 5.996, 27.558], [9.479, 2.505, 26.087], [2.607, 3.776, 22.946], [5.667, 2.504, 27.612], [2.859, 9.512, 27.563], [4.648, 4.434, 21.214], [6.558, 10.467, 22.922], [4.738, 4.282, 23.12], [6.692, 9.031, 21.36], [8.534, 0.727, 23.265], [6.853, 5.033, 23.139], [4.196, 6.032, 23.964], [4.599, 0.709, 22.759], [2.815, 4.259, 25.599], [2.864, 6.011, 27.553], [2.862, 2.514, 27.561], [9.481, 6.005, 26.086], [1.464, 6.569, 23.371], [8.229, 0.287, 21.185], [4.722, 2.404, 23.874], [9.477, 9.508, 26.09], [6.813, 0.751, 27.19], [4.043, 9.55, 23.999], [5.671, 6.005, 27.609], [4.231, 6.008, 26.081], [5.636, 7.779, 22.741], [0.093, 4.256, 25.801], [9.143, 6.145, 24.04], [8.103, 7.856, 22.339], [1.569, 4.258, 27.187], [4.227, 9.508, 26.088], [5.666, 9.504, 27.616], [2.814, 0.765, 25.606], [5.293, 1.9, 16.148], [7.02, 3.191, 19.82], [3.005, 7.314, 12.961], [0.695, 7.989, 15.618], [6.457, 2.028, 14.926], [3.529, 1.389, 15.672], [7.048, 9.831, 18.046], [0.016, 10.465, 19.423], [2.13, 9.93, 17.045], [9.883, 8.87, 19.108], [5.679, 5.258, 15.129], [10.466, 0.909, 22.447], [1.765, 0.959, 16.216], [9.692, 7.376, 14.582], [0.42, 4.246, 17.933], [8.889, 9.372, 17.571], [8.587, 8.534, 15.117], [0.651, 7.879, 18.213], [5.145, 5.113, 18.688], [1.719, 4.516, 20.052], [8.073, 8.642, 19.685], [2.248, 6.09, 16.594], [9.092, 6.851, 11.112], [1.031, 3.143, 15.361], [5.578, 7.475, 19.946], [2.452, 9.445, 19.913], [3.002, 7.013, 21.238], [6.765, 4.542, 14.059], [8.416, 6.472, 13.495], [1.478, 2.985, 19.112], [10.32, 4.076, 16.244], [0.757, 0.441, 14.95], [8.269, 1.971, 20.225], [1.613, 1.722, 20.332], [3.443, 7.749, 18.31], [4.635, 3.875, 15.597], [10.396, 8.481, 20.933], [4.89, 1.673, 21.023], [5.719, 2.637, 17.697], [8.072, 2.612, 22.076], [3.727, 8.203, 20.109], [2.128, 7.783, 16.787], [3.358, 8.312, 15.416], [9.797, 2.695, 19.8], [9.84, 5.767, 15.59], [3.189, 2.911, 18.581], [6.466, 8.119, 17.553], [6.326, 6.416, 18.486]]}, "structure_after_r2SCAN": {"cell_angstrom": [10.5, 10.5, 33.0], "elements": "O O Si O O Si O O O O Si Si O Si O O Si Si Si O Si O O O Si Si O O O O Si Si O O O O Si O O O O O Si O Si Si O Si O O O O Si O O O O O O O O Si O Si Si Si O O Si O O O O O Hf O O O O O O Hf Hf Hf Hf O Hf Hf O O O O O O O Hf O Hf O O O O O O Hf O Hf Hf O O Hf O Hf O O O O O Hf Hf Hf O O Hf O O O Hf O O O Hf Hf O O Hf O O O O Hf Hf O O W O O O O O W O O W W O W W O O O O O O O O O O O O O O O W W O W O O O O O O O W W O O O O O W", "tags": "100111001101111001110010100101000110100000010100001100010110011111110101211221212111122111112222212112211222112221221111111122221112212212112222111111111111111111111111111111111111111111111111", "positions_angstrom": [[8.648, 4.324, 12.086], [4.109, 6.675, 7.511], [1.584, 4.051, 8.034], [0.228, 7.956, 12.91], [6.747, 5.986, 11.392], [1.624, 4.174, 11.184], [2.352, 7.379, 5.758], [8.678, 5.124, 7.651], [3.665, 2.099, 10.011], [8.776, 3.469, 9.719], [1.629, 8.667, 6.478], [8.245, 5.89, 11.992], [5.976, 10.339, 19.392], [1.647, 8.912, 9.64], [6.678, 0.145, 12.178], [1.655, 8.47, 8.104], [7.398, 9.168, 8.567], [4.065, 8.176, 13.959], [8.062, 0.088, 11.386], [2.898, 3.561, 11.977], [3.836, 0.393, 6.336], [2.869, 3.189, 7.566], [5.232, 7.093, 14.358], [0.127, 3.354, 7.87], [2.871, 6.742, 11.519], [7.943, 5.652, 6.287], [7.91, 9.407, 5.467], [0.184, 8.843, 10.291], [6.96, 10.434, 7.647], [2.59, 7.936, 10.489], [5.672, 6.67, 7.93], [6.789, 10.482, 6.026], [5.194, 10.15, 5.786], [2.181, 10.433, 9.719], [4.575, 9.481, 13.151], [5.534, 3.272, 6.692], [9.868, 8.268, 11.544], [0.074, 8.82, 5.99], [6.182, 8.06, 8.626], [6.534, 6.389, 6.599], [7.602, 4.289, 5.415], [2.514, 9.981, 6.084], [3.943, 3.288, 6.336], [4.661, 10.26, 10.515], [9.007, 8.393, 6.193], [5.088, 10.578, 12.07], [3.984, 0.674, 7.941], [2.973, 6.073, 6.505], [8.116, 2.613, 7.318], [3.692, 1.853, 5.582], [0.342, 3.232, 11.457], [1.83, 4.294, 9.601], [9.042, 3.619, 8.165], [3.614, 4.779, 5.682], [7.008, 1.477, 5.382], [4.195, 6.029, 10.917], [8.846, 6.849, 5.64], [1.6, 5.73, 11.666], [0.941, 2.216, 17.478], [8.65, 8.45, 7.791], [5.913, 5.393, 8.899], [3.647, 0.58, 9.51], [8.745, 1.567, 11.436], [9.243, 3.098, 11.216], [4.163, 2.761, 11.391], [5.578, 5.281, 10.527], [8.968, 9.482, 12.114], [5.406, 3.74, 11.017], [7.038, 2.917, 6.152], [7.804, 9.89, 9.937], [1.665, 5.462, 7.256], [4.54, 1.569, 12.421], [0.426, 6.525, 27.55], [6.769, 6.079, 16.667], [8.908, 4.81, 22.936], [8.066, 8.266, 25.541], [5.345, 1.271, 25.736], [9.505, 3.023, 24.01], [8.11, 3.015, 27.496], [1.545, 9.435, 22.735], [0.42, 3.025, 27.555], [1.214, 10.832, 21.285], [10.234, 8.198, 22.845], [7.061, 7.454, 23.718], [4.984, 3.602, 19.667], [0.418, 10.028, 27.557], [6.818, 4.766, 27.123], [3.219, 8.339, 23.341], [7.893, 1.349, 18.648], [2.535, 1.441, 22.503], [9.994, 6.283, 21.76], [6.062, 0.502, 16.7], [8.066, 4.764, 25.538], [8.11, 10.011, 27.502], [5.345, 4.771, 25.733], [1.568, 8.276, 27.128], [0.095, 1.273, 25.739], [1.278, 2.752, 23.344], [2.816, 8.282, 25.541], [0.259, 4.069, 22.271], [7.826, 6.313, 19.243], [8.066, 1.263, 25.543], [5.345, 8.274, 25.735], [9.404, 9.978, 23.856], [1.439, 5.646, 21.862], [0.093, 8.276, 25.741], [4.23, 3.022, 26.022], [6.816, 8.266, 27.126], [9.198, 3.223, 15.973], [4.513, 9.876, 21.313], [1.566, 1.276, 27.131], [8.115, 6.51, 27.496], [9.481, 3.02, 26.025], [2.61, 4.294, 22.873], [5.669, 3.019, 27.55], [2.861, 10.027, 27.501], [4.662, 4.89, 21.142], [6.572, 10.985, 22.876], [4.753, 4.791, 23.048], [6.717, 9.524, 21.324], [8.55, 1.236, 23.221], [6.852, 5.536, 23.063], [4.205, 6.54, 23.891], [4.626, 1.212, 22.742], [2.817, 4.774, 25.537], [2.866, 6.526, 27.491], [2.864, 3.029, 27.499], [9.483, 6.52, 26.024], [1.464, 7.06, 23.296], [8.242, 0.755, 21.136], [4.735, 2.924, 23.814], [9.479, 10.023, 26.028], [6.815, 1.266, 27.128], [4.047, 10.057, 23.94], [5.673, 6.52, 27.547], [4.233, 6.523, 26.019], [5.658, 8.299, 22.706], [0.095, 4.771, 25.739], [9.146, 6.643, 23.978], [8.116, 8.354, 22.301], [1.571, 4.773, 27.126], [4.229, 10.023, 26.026], [5.668, 10.019, 27.554], [2.816, 1.28, 25.544], [5.342, 2.209, 16.105], [7.033, 3.635, 19.724], [3.089, 7.338, 13.0], [0.767, 8.209, 15.541], [6.522, 2.362, 14.897], [3.626, 1.655, 15.573], [7.107, 10.201, 18.006], [0.039, 10.924, 19.352], [2.154, 10.306, 16.948], [9.936, 9.317, 19.072], [5.85, 5.557, 15.216], [10.48, 1.417, 22.398], [1.816, 1.335, 16.093], [9.829, 7.495, 14.506], [0.411, 4.632, 17.815], [8.944, 9.784, 17.515], [8.652, 8.526, 15.141], [0.712, 8.317, 18.174], [5.155, 5.55, 18.642], [1.66, 4.974, 19.968], [8.109, 9.127, 19.632], [2.34, 6.447, 16.746], [9.144, 6.894, 11.038], [1.465, 3.38, 15.276], [5.617, 7.908, 19.961], [2.465, 9.93, 19.883], [3.018, 7.522, 21.163], [6.941, 4.819, 14.162], [8.532, 6.611, 13.415], [1.469, 3.44, 19.039], [10.594, 4.188, 16.089], [0.81, 0.787, 14.843], [8.274, 2.426, 20.155], [1.621, 2.186, 20.268], [3.526, 8.259, 18.253], [4.733, 4.216, 15.618], [10.418, 8.945, 20.883], [4.917, 2.125, 20.969], [5.698, 2.924, 17.683], [8.104, 3.098, 21.99], [3.768, 8.725, 20.054], [2.171, 8.143, 16.786], [3.38, 8.578, 15.372], [9.807, 3.139, 19.703], [10.158, 5.82, 15.325], [3.181, 3.39, 18.526], [6.522, 8.479, 17.532], [6.373, 6.833, 18.544]]}, "notes_on_the_results": {"note": "This is one small cell. Its step scatters from cell to cell by 0.6 to 1.2 V, depending on the layer, so only the mean of many is a prediction. A state's shares are as the DFT code divides it among the atoms, and another division would give other shares. In 25 of the 108 cells in the mean, cutting 3 bonds or fewer would part the two films. The other 83 have a mean shift of −0.36 ± 0.10 V."}, "run_times": ["melt and quench of 2 cells with the learned potential PET-MAD, 64 runs (192 atoms): 2,823 to 6,207 s each on 4 vCPUs (AMD EPYC, Intel Xeon).", "r²SCAN relaxation, 128 runs (192 atoms): 179 to 1,510 s each on 16 vCPUs (AMD EPYC, Intel Xeon).", "HSE06 single point, 4 runs (192 atoms): 663 to 1,367 s each on 16 vCPUs (AMD EPYC, Intel Xeon)."]}